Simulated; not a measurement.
{"formula": "Co2PdZn8", "space_group": "Immm", "property": "magnetocrystalline anisotropy and orbital moments", "method": {"name": "r²SCAN with spin–orbit coupling, in the projected form, by second variation, summed by tetrahedra", "program": "dft", "known_error": "On 20 ferromagnetic metals in our tests, given their measured structures and orders, it had the measured easy direction for 16 and the anisotropy constant within a factor of two for 10, but another order can reverse its sign. r²SCAN has no unique form for spins that can tilt. On 60 random magnets with small cells, in the DFT code but with smearing, older PAW data and coarser k-meshes, the spin–orbit part in its multicollinear form, which we trust less, differed from the projected form's by a median of 21%, and had the other sign for 6. In the projected form, second variation came within 10% of self-consistent runs for 56 of the 58 of those that had both."}, "notes": ["In the calculated order, spins are opposed in half of the Co–Co pairs at 3.96 Å and in all at 4.02 Å. The real crystal's pattern can be another.", "The anisotropy is for 0 K, and includes the dipolar energy. We haven't tested the orbital moments against measurements.", "The remaining notes are on the crystal's structure and ground state.", "r²SCAN puts the magnetic metals Cr, Fe and Co too low in energy beside many of their compounds, so one that has been made can seem unstable, most of all where that element is among its competing phases.", "r²SCAN can give a metal moments that are too large, or that the real one lacks, and can choose the wrong order."], "structure": {"cell": {"a": 4.022, "b": 6.465, "c": 11.48}, "sites": [["Co", "4i", 0, 0, 0.2974], ["Pd", "2a", 0, 0, 0], ["Zn", "4h", 0, 0.1923, 0.5], ["Zn", "4j", 0.5, 0, 0.1543], ["Zn", "8l", 0, 0.2947, 0.1497]], "relaxed_in": "r²SCAN", "starting_structure": "a calculated one from the Alexandria database"}, "values": {"anisotropy_constant_MJ_per_m3": 0.077, "anisotropy_energy_meV_per_magnetic_atom": 0.036, "easy_axis": "b", "hard_axis": "[1 0 −0.06]", "direction_is_clear_of_the_k_point_error": true, "orbital_moments_μB": {"spins along b": {"Co": 0.077}, "spins along [102]": {"Co": 0.081}}}, "ground_state": {"method": "r²SCAN", "program": "dft", "energy_above_hull_meV_per_atom": 92, "magnetic_order": "antiferromagnetic"}, "notes_on_the_results": {"notes": ["Spin–orbit coupling is added to the collinear state by second variation. In r²SCAN the spin moments within atomic spheres are Co ±1.50 μB.", "The easiest direction is b. Spins along [102] cost 0.0358 meV per magnetic atom more, and along [1 0 −0.06], the hardest, 0.0988. The barrier between the first two is K = 0.077 MJ/m³, to within about 0.013 from the k-points and how they are summed. The order has less symmetry than the crystal, and this is for the domain whose spins are reversed by the shortest step along [1 1 −1] and kept by that along [111].", "In meV per magnetic atom, the energy along [102] less that along b is made of +0.0397 from spin–orbit coupling in second variation with smearing, −0.0061 from removing the smearing and +0.0022 from the dipolar fields between the atoms (without a sample's shape). Half the change in each element's spin–orbit energy is Co +0.0553, Pd −0.0031, Zn −0.0125. That splits what two elements cause together equally between them, and would add up to the first part if second order were exact.", "Orbital moments are means over a site's atoms, projected on orthogonalised (Löwdin) atomic orbitals, in second variation, and positive where parallel to the atom's spin.", "The dipolar part is summed over the spin density of the run without spin–orbit coupling. It leaves out each atom's field on itself, taking an atom to be all the points that lie nearest to it. With touching spheres as the atoms, it would be +0.0030 meV per magnetic atom, in place of +0.0022.", "In its projected form, r²SCAN sees the spin density only along the direction that is being tested, so a tilt of the spins away from that direction has no exchange field.", "The finest k-mesh has 1,080 points. The directions' energies are summed on it by tetrahedra, which have no smearing but converge more slowly with the k-mesh. The density, the spin and orbital moments and the elements' shares have a Gaussian smearing of 0.1 eV. The PAW data and the cutoff, of 561 eV, are the defaults of the DFT code."]}, "run_times": {"this_property": ["r²SCAN single point (22 atoms, 135 k-points, spin-polarised): 3.4 min on 8 vCPUs (Intel Xeon).", "NumPy and SciPy, dipolar sum over the spin density: 29 s on 8 vCPUs (Intel Xeon).", "r²SCAN single point with force-theorem magnetic anisotropy, continued from the converged state (22 atoms, 135 k-points, 1,080-point k-mesh for the non-self-consistent bands, spin-polarised): 22 min on 8 vCPUs (Intel Xeon).", "Together these used 3.5 vCPU-hours."]}}